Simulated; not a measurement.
{"formula": "MgTa2O6", "space_group": "P4_2/mnm", "property": "the electronic and static permittivities, Born charges and optical vibrations at Γ", "method": {"name": "the dielectric response, starting from the crystal as relaxed in r²SCAN0", "program": "our DFT code", "run_in": "r²SCAN0", "by_quantity": ["birefringence: r²SCAN0, of the electrons alone, at long wavelengths; in size", "refractive index: r²SCAN0, of the electrons alone, at long wavelengths"], "in_general": "Perturbation theory gives the electronic permittivity and, except in most magnets, the Born charges. Where it can't take the ground state's functional, another stands in. Harmonic vibrations give the ions' part. Against measurements, r²SCAN's electronic permittivity was typically 5% off (HSE06's 2%), at worst 31% high or 66% low, and the top frequency 3%. Across 120 crystals, r²SCAN's static permittivity was typically 4% off below 20, and 21% above. Our DFT code gives the electrons' response and force constants. A repeat uses VASP. Our own scripts take slopes where runs give only forces or Berry phases, impose symmetry and sum rules, find the modes, and apply Gonze and Lee's formulas.", "caveats": ["Our DFT code calculated the response to a field and the vibrations at Γ by perturbation theory in r²SCAN0, for the relaxed crystal. The force constants come from a coarser k-mesh than usual, and are corrected by the change that r²SCAN shows between the two. The field's k-mesh was a little too coarse. So the response is corrected by two thirds of the change that r²SCAN shows from that mesh to a converged one, since HSE06's electronic permittivity changed by about that share in our tests.", "Those differ slightly, which adds to the error of any difference between the runs, and can by itself fail a check."]}, "structure": {"cell": {"a": 4.696, "c": 9.156}, "sites": [["Mg", "2a", 0, 0, 0], ["Ta", "4e", 0, 0, 0.3322], ["O", "4f", 0.3112, 0.3112, 0], ["O", "8j", 0.2978, 0.2978, 0.3243]], "relaxed_in": "r²SCAN0", "starting_structure": "a measured one from the Crystallography Open Database"}, "values": {"electronic_permittivity": 4.16, "static_permittivity": 28.5, "refractive_index": 2.041, "birefringence": 0.087, "lowest_optical_vibration_at_Γ_in_cm⁻¹": 32, "highest_vibration_at_Γ_without_the_longitudinal_shift_in_cm⁻¹": 925, "highest_vibration_at_Γ_with_the_longitudinal_shift_in_cm⁻¹": 925}, "notes_on_the_results": {"notes": ["Our DFT code calculated the response to a field and the vibrations at Γ by perturbation theory in r²SCAN0, for the relaxed crystal. The force constants come from a coarser k-mesh than usual, and are corrected by the change that r²SCAN shows between the two. The field's k-mesh was a little too coarse. So the response is corrected by two thirds of the change that r²SCAN shows from that mesh to a converged one, since HSE06's electronic permittivity changed by about that share in our tests. Uncorrected, its mean is 4.15.", "Electronic permittivity ε∞, with the ions held: 4.05 in the plane of a and b and 4.40 along c, with a mean of 4.16. Well below the gap and above the vibrations, the mean gives a refractive index of 2.041, and the birefringence is 0.087, with the higher index for a field along c.", "Born charges in e, as means over directions: Mg +2.33 (principal values +2.05, +2.45 and +2.50), Ta +6.99 (principal values +6.01, +7.40 and +7.57), O1 −2.56 (principal values −3.98, −2.42 and −1.28), O2 −2.80 (principal values −5.13, −1.90 and −1.36).", "Static permittivity, with the ions free and the cell held: 28.4 in the plane of a and b and 28.8 along c, with a mean of 28.5. Of the 24.4 that the ions add to the mean, 12.4 comes from the vibration at 221 cm⁻¹ (kinetic energy 74% O and 23% Ta) and 7.65 from that at 289 cm⁻¹ (79% O and 21% Ta). The polar vibrations' mean frequency, weighted by what each adds and taken over inverse squares, is 255 cm⁻¹.", "Optical vibrations at Γ, without the longitudinal shift, run from 32 to 925 cm⁻¹, and number 51. The lowest one's kinetic energy is 99% Ta, and the highest one's 99% O. With the field that a long polar wave brings, the polar vibrations reach 918 cm⁻¹ at most, so the highest frequency is still the 925 of one that isn't polar."]}, "run_times": {"this_calculation": ["Our DFT code, r²SCAN0 DFPT Γ-point phonons with their ground state (18 atoms, 18 k-points): 9.9 min on 16 vCPUs (Intel Xeon).", "Our DFT code, r²SCAN DFPT Γ-point phonons with their ground state (18 atoms, 18 k-points): 23 s on 4 vCPUs (AMD EPYC).", "Our DFT code, r²SCAN DFPT Γ-point phonons with their ground state (18 atoms, 75 k-points): 34 s on 16 vCPUs (AMD EPYC).", "Our DFT code, r²SCAN0 single point (18 atoms, 18 k-points): 18 s on 16 vCPUs (Intel Xeon).", "Our DFT code, r²SCAN0 DFPT permittivity and Born charges with their ground state (18 atoms, 18 k-points): 89 s on 16 vCPUs (AMD EPYC).", "Our DFT code, r²SCAN DFPT permittivity and Born charges with their ground state (18 atoms, 18 k-points): 27 s on 4 vCPUs (AMD EPYC).", "Our DFT code, r²SCAN DFPT permittivity and Born charges with their ground state (18 atoms, 75 k-points, 75-point k-mesh for the density and further k-points of its own for the field's response): 9 s on 16 vCPUs (AMD EPYC).", "Together these used 3.4 vCPU-hours."]}}